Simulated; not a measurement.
{"formula": "MgPtAl", "space_group": "Pnma", "property": "surface energy and work function", "of": {"face": "(1 0 0)", "termination": "Mg, with Al at 0.73 Å beneath it as cut"}, "method": {"name": "r²SCAN on a slab", "program": "dft", "known_error": "In our r²SCAN tests, work functions were 0.2 eV too low on average and up to 0.7 (37 faces of 16 crystals), and five elements' mean surface energies within 21% of measurement; compounds' are untested."}, "notes": ["The surface stress is rough: in our test on one face of a metal, it went from 0.8 to 1.9 N/m with the mesh and the thickness.", "The slab is bare and stoichiometric. A learned potential (PET-OMat) chose its cut and starting positions, from which r²SCAN relaxed it. A reconstruction may have been missed, and no other thickness was tried.", "The values leave out spin–orbit coupling."], "structure": {"cell": {"a": 6.458, "b": 4.006, "c": 7.789}, "sites": [["Mg", "4c", 0.0334, 0.25, 0.1663], ["Pt", "4c", 0.271, 0.25, 0.8646], ["Al", "4c", 0.1464, 0.25, 0.5536]], "relaxed_in": "r²SCAN", "starting_structure": "a calculated one from the Open Quantum Materials Database", "slab": {"atoms": 24, "thickness_A": 12.9, "surface_cell": {"a": 4.01, "b": 7.79, "gamma": 90.0}}}, "values": {"surface_energy_J_per_m2": 1.28, "work_function_eV": 3.59, "tensile_surface_stress_averaged_over_directions_N_per_m": 1.6, "outer_atoms_move_out_from_slab_middle_A": {"Mg": -0.22}}, "ground_state": {"method": "r²SCAN", "program": "dft", "energy_above_hull_meV_per_atom": 0, "magnetic_order": "none"}, "notes_on_the_results": {"notes": ["The cut breaks 19.2 Mg–Al (3.03 to 3.18 Å), 12.8 Mg–Pt (2.82 Å), 6.4 Al–Al (2.88 Å), 6.4 Mg–Mg (3.30 Å) and 6.4 Pt–Al (2.51 Å) bonds per nm², for the two new faces together."]}, "run_times": {"this_property": ["The learned potential PET-OMat, first guess at the structure, which DFT may not use (12 atoms): 7 s on 4 vCPUs (AMD EPYC).", "The learned potential PET-OMat, screening and relaxations of candidate slabs, 3 runs (at most 112 atoms): from 37 s (1 face) to 3.2 min (13 faces) on 16 vCPUs, summing to 4.5 min.", "r²SCAN relaxation in a fixed cell, 3 runs (cell with vacuum, 4 steps): from 12 s (24 atoms, 45 k-points) to 51 s (36 atoms, 36 k-points) on 16 vCPUs, summing to 83 s.", "r²SCAN single point, 6 runs: from 11 s (12 atoms, 1,078 k-points) to 29 s (36 atoms, 84 k-points, cell with vacuum) on 16 vCPUs (AMD EPYC), summing to 1.9 min.", "Together these used 2.1 vCPU-hours.", "These runs were for 3 cuts of its faces together."]}}